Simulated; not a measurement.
{"material": "amorphous Ge₄₀Sb₂₁Te₃₉", "family": "selector and phase-change alloys", "design": {"base": "Ge", "second": "Te", "second_percent": 39, "third": "Sb", "third_percent": 21, "fourth": null, "fourth_percent": 0}, "nominal_atomic_percent": {"Ge": 40.0, "Sb": 21.0, "Te": 39.0}, "method": "One cell of this glass, which learned potentials quenched from the melt and DFT then relaxed. One cell's values scatter about the glass's. The melts were cooled under a load, which was chosen to bring six trial glasses near their measured densities. So fast a quench leaves more disorder than a real glass has, and the composition may really crystallise or unmix. VASP then calculated the cells in r²SCAN+rVV10 at one k-point, without spin. A cell counts as relaxed if no force is over 0.15 eV/Å. A learned potential proposes how the ions follow a strain or a field, and directions in which it slides are pinned. That can leave one cell's modulus a fifth too high. The moduli are Voigt's averages, an upper bound. Neighbours are counted within 0.4 Å of the sum of their covalent radii but not across four-membered rings, and their means are over the atoms. The mean bond length averages each kind of bond's median. The formation energy is from the elements' crystals and molecules, whose runs had their own cutoff and k-meshes, with no correction. The electrons' responses are plain r²SCAN's. The spectrum is of independent electrons on a finer mesh, with the empty bands raised by HSE06's shift. Tauc's line is fitted where α is 100,000 to 400,000 per cm. The index is at 1550 nm, from that spectrum alone. The index leaves out the defects' absorption, below the Tauc gap or under 0.25 eV in r²SCAN. A nearly gapless cell's index can be a fifth from the others'.", "check_against_measurements": {"summary": "Against measurements on chalcogenide films and glasses, this method's mean error, and its root-mean-square error in a change, were: density 3% low and 4% (32 cases, and 1 with no value); Young's modulus 14% low and 20% (32 cases); index 7% high and 11% (18 cases); dielectric constant κ 4% high and 24% (8 cases, and 2 with no value); Tauc gap 22% low and 29% (27 cases). Over amorphous materials of all sorts, they were 1% high and 2% for 50 bond lengths, and 1% high and 13% for 53 coordination numbers. Between like materials the Tauc gap did no better than predicting no change. There were too few cases to judge dielectric constant κ. No formation energy or thermal conductivity was compared.", "properties": {"density": {"bar": "met", "least_change_taken_as_resolved": "10%"}, "Young's modulus": {"bar": "missed, with an error in a change of 20%, against a bar of 13% and 44% for predicting no change", "least_change_taken_as_resolved": "22%"}, "refractive index": {"bar": "missed, with an error in a change of 11%, against a bar of 3.5% and 22% for predicting no change", "least_change_taken_as_resolved": "13%"}, "mean bond length": {"bar": "missed, with an error in a change of 2.7% among films, against a bar of 2% and 22% for predicting no change", "least_change_taken_as_resolved": "4%"}, "mean coordination number": {"bar": "missed, with an error in a change of 13% (15% among films), against a bar of 10% and 69% for predicting no change", "least_change_taken_as_resolved": "17%"}}, "failed": {"Tauc gap, between like materials": "an error in a change of 29%, against a bar of 9% and 24% for predicting no change"}}, "atoms_in_the_cell": {"Ge": 39, "Sb": 20, "Te": 38}, "density_g_per_cm3": 5.649, "youngs_modulus_gpa": 31.055, "mean_coordination": 3.175, "mean_bond_length_angstrom": 2.711, "formation_energy_ev_per_atom": 0.087, "static_dielectric_constant": 39.377, "refractive_index": 5.275, "tauc_gap_ev": 0.48, "bulk_modulus_gpa": 22.832, "shear_modulus_gpa": 12.195, "electronic_dielectric_constant": 21.469, "hse06_gap_between_levels_at_gamma_ev": 0.601, "failures": [], "structure_from_the_learned_potential": {"cubic_cell_side_angstrom": 14.276, "positions_angstrom": {"Ge": [[11.302, 9.117, 11.515], [0.744, 7.052, 1.001], [0.977, 1.486, 0.894], [6.703, 2.937, 9.039], [4.698, 0.417, 0.774], [13.142, 8.609, 0.905], [9.12, 8.076, 12.243], [1.572, 9.901, 8.889], [7.924, 11.541, 13.788], [1.912, 4.565, 12.716], [2.495, 9.001, 3.814], [11.343, 11.501, 0.842], [2.989, 7.621, 1.813], [6.278, 9.27, 4.066], [8.315, 11.937, 6.79], [9.493, 1.582, 13.395], [12.126, 5.316, 9.815], [1.296, 7.782, 10.235], [10.225, 11.136, 10.487], [2.612, 13.419, 11.852], [1.402, 2.664, 11.194], [4.087, 7.93, 5.487], [10.296, 1.371, 5.459], [9.171, 10.419, 1.344], [13.941, 2.835, 4.719], [1.846, 4.786, 4.798], [0.277, 8.236, 4.862], [6.183, 13.303, 13.63], [8.52, 4.257, 7.843], [7.007, 8.23, 7.143], [2.441, 14.008, 14.249], [8.74, 0.099, 6.926], [9.115, 8.103, 0.399], [12.045, 13.757, 1.793], [10.513, 1.034, 3.039], [10.366, 7.598, 3.709], [8.781, 9.564, 3.653], [9.668, 5.849, 9.313], [10.092, 3.83, 5.998]], "Sb": [[6.756, 4.106, 1.345], [4.75, 8.151, 14.09], [4.884, 0.194, 3.451], [11.215, 6.735, 1.291], [9.381, 0.132, 9.503], [12.666, 1.692, 0.219], [6.849, 7.111, 1.532], [11.792, 7.858, 5.976], [5.703, 2.768, 4.588], [7.075, 9.729, 11.995], [0.82, 12.06, 10.321], [3.253, 11.468, 3.15], [0.068, 6.416, 12.746], [5.049, 2.706, 13.637], [7.855, 5.932, 11.28], [14.094, 12.863, 3.383], [13.081, 10.413, 13.207], [8.346, 1.395, 1.615], [2.292, 12.096, 6.265], [13.239, 1.253, 8.913]], "Te": [[1.664, 9.536, 12.253], [4.087, 5.79, 12.114], [11.558, 12.656, 8.792], [2.398, 3.678, 0.849], [13.881, 0.824, 11.815], [4.769, 4.827, 8.251], [5.959, 7.435, 9.501], [0.006, 10.548, 6.75], [1.299, 11.854, 1.001], [3.902, 10.314, 7.782], [6.045, 11.625, 5.472], [3.634, 1.355, 10.87], [9.583, 8.132, 8.017], [8.94, 5.329, 4.064], [12.053, 4.877, 12.524], [0.653, 3.603, 8.899], [7.109, 1.062, 12.177], [12.694, 10.144, 2.982], [10.239, 11.036, 5.292], [4.685, 11.898, 12.037], [12.744, 0.591, 5.958], [5.503, 10.516, 1.651], [1.679, 6.722, 6.694], [7.765, 11.179, 9.437], [7.5, 13.454, 3.204], [9.0, 4.222, 13.926], [12.856, 8.051, 9.621], [6.829, 5.627, 6.156], [3.443, 2.932, 6.315], [14.044, 5.969, 3.125], [1.679, 13.988, 8.29], [10.704, 2.642, 9.436], [12.367, 5.065, 6.501], [10.035, 12.722, 12.66], [6.328, 1.129, 6.984], [1.479, 1.09, 3.449], [4.047, 5.806, 3.471], [12.031, 3.161, 2.75]]}}, "structure_relaxed_by_dft": {"cubic_cell_side_angstrom": 14.38, "positions_angstrom": {"Ge": [[11.269, 9.249, 11.74], [0.776, 7.188, 0.926], [1.012, 1.516, 0.903], [6.808, 2.981, 9.079], [4.738, 0.482, 0.819], [13.233, 8.728, 0.864], [9.083, 8.193, 12.376], [1.4, 9.933, 8.793], [7.768, 11.566, 14.066], [1.896, 4.63, 12.711], [2.469, 8.995, 3.9], [11.267, 11.71, 0.67], [3.037, 7.647, 1.91], [6.497, 9.37, 4.638], [8.66, 11.933, 7.052], [9.571, 1.685, 13.469], [12.195, 5.549, 9.914], [1.13, 7.828, 10.183], [10.226, 11.261, 10.729], [2.553, 13.565, 11.997], [1.346, 2.68, 11.271], [3.944, 7.989, 5.75], [10.359, 1.368, 5.533], [9.222, 10.429, 1.398], [14.125, 2.737, 4.801], [1.833, 4.778, 4.663], [0.144, 8.282, 4.764], [6.156, 13.45, 13.743], [8.577, 4.309, 7.801], [7.097, 8.158, 7.045], [2.493, 14.14, 0.034], [8.864, 0.041, 7.047], [9.183, 8.126, 0.424], [12.148, 13.858, 1.771], [10.636, 1.05, 3.081], [10.408, 7.671, 3.784], [8.905, 9.709, 3.788], [9.682, 5.897, 9.341], [10.211, 3.869, 5.982]], "Sb": [[6.758, 4.21, 1.383], [4.738, 8.321, 14.302], [4.985, 14.353, 3.441], [11.327, 6.795, 1.362], [9.61, 0.278, 9.619], [12.81, 1.738, 0.235], [6.87, 7.182, 1.534], [11.905, 7.89, 5.993], [5.888, 2.464, 4.752], [6.964, 9.784, 12.18], [0.853, 11.922, 10.555], [3.258, 11.446, 3.152], [0.118, 6.54, 12.752], [5.059, 2.789, 13.742], [7.833, 6.071, 11.3], [14.167, 12.91, 3.348], [13.029, 10.579, 13.331], [8.493, 1.488, 1.639], [2.213, 12.164, 6.262], [13.518, 1.178, 8.884]], "Te": [[2.163, 9.61, 11.951], [4.124, 5.807, 12.199], [11.605, 12.688, 8.978], [2.402, 3.734, 0.757], [13.998, 0.742, 11.928], [4.854, 4.791, 8.206], [5.939, 7.475, 9.422], [14.259, 10.636, 6.661], [1.348, 11.947, 1.036], [3.784, 10.202, 7.7], [6.314, 11.807, 5.756], [3.579, 1.371, 10.957], [9.577, 8.192, 8.047], [9.044, 5.358, 4.004], [12.034, 5.214, 12.676], [0.652, 3.619, 8.919], [7.16, 1.089, 12.302], [12.858, 10.182, 2.999], [10.489, 11.234, 5.239], [4.75, 12.169, 11.96], [12.796, 0.494, 6.023], [5.528, 10.542, 1.699], [1.638, 6.674, 6.651], [7.773, 11.217, 9.793], [7.688, 13.546, 3.148], [8.997, 4.316, 13.983], [12.777, 8.329, 9.762], [6.876, 5.604, 6.049], [3.547, 2.94, 6.28], [14.164, 5.995, 3.013], [1.84, 13.985, 8.35], [11.004, 2.688, 9.273], [12.452, 5.135, 6.499], [9.898, 12.851, 12.903], [6.382, 1.004, 7.195], [1.532, 1.07, 3.45], [4.076, 5.716, 3.395], [12.213, 3.175, 2.829]]}}, "run_times": ["melt and quench on a learned NEP in LAMMPS, and an anneal on PET-MAD-S 1.6, 6 runs (97 to 103 atoms): 1,094 to 1,208 s each on 4 vCPUs (AMD EPYC).", "r²SCAN+rVV10 relaxation in VASP, 6 runs (97 to 103 atoms): 450 to 2,589 s each on 16 vCPUs (AMD EPYC, Intel Xeon).", "r²SCAN response to a field in VASP, 3 runs (97 to 103 atoms): 3,235 to 4,448 s each on 16 vCPUs (AMD EPYC).", "r²SCAN+rVV10 force constants in VASP, 3 runs (97 to 103 atoms): 387 to 688 s each on 16 vCPUs (AMD EPYC, Intel Xeon).", "r²SCAN+rVV10 elastic constants in VASP, 6 runs (97 to 103 atoms): 874 to 1,640 s each on 16 vCPUs (AMD EPYC, Intel Xeon).", "HSE06 levels in VASP, 4 runs (97 to 103 atoms): 154 to 333 s each on 16 vCPUs (AMD EPYC, Intel Xeon).", "r²SCAN optical spectrum in VASP, 4 runs (97 to 103 atoms): 464 to 871 s each on 16 vCPUs (AMD EPYC, Intel Xeon).", "r²SCAN response to a field in VASP, with no result: 126 s on 16 vCPUs (AMD EPYC)."]}